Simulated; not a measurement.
{"formula": "Hf7P4", "space_group": "C2/m", "property": "magnetic moments under pressure", "method": {"name": "r²SCAN, from cells of slightly less and more volume with the shape and atoms relaxed, at 0 K", "program": "dft", "known_error": "In our tests of r²SCAN on three strongly magnetic metals, the net moment's fall with pressure was within 12% of the measured one in two of them, but three times too small in YFe₂, and in 29 crystals whose d ln m/d ln V was 1 or more, another meta-GGA found no magnetic order in half, and typically differed by a factor of two in the rest."}, "notes": ["The values leave out spin–orbit coupling."], "caution": "The crystal's structure or ground state is in some doubt; see the notes after the results.", "values": {"log_moment_slope_with_log_volume": null, "hydrostatic_bulk_modulus_GPa": 157}, "structure": {"cell": {"a": 15.743, "b": 3.526, "c": 14.601, "beta": 104.49}, "sites": [["Hf", "2a", 0, 0, 0], ["Hf", "2d", 0, 0.5, 0.5], ["Hf", "4i", 0.0042, 0, 0.6695], ["Hf", "4i", 0.1757, 0, 0.5398], ["Hf", "4i", 0.1977, 0, 0.3122], ["Hf", "4i", 0.2053, 0, 0.7977], ["Hf", "4i", 0.3391, 0, 0.0284], ["Hf", "4i", 0.4307, 0, 0.8296], ["P", "4i", 0.0632, 0, 0.8525], ["P", "4i", 0.1762, 0, 0.1124], ["P", "4i", 0.3704, 0, 0.3393], ["P", "4i", 0.3769, 0, 0.6027]], "relaxed_in": "r²SCAN", "starting_structure": "a calculated one from the Materials Project"}, "ground_state": {"method": "r²SCAN", "program": "dft", "energy_above_hull_meV_per_atom": 9, "magnetic_order": "ferromagnetic", "kind_of_order_is_decided_in_this_method": false}, "notes_on_the_results": {"notes": ["With 2% less and more volume (steps of 0.02 in ln V), and the shape and atoms relaxed, in the same magnetic order, the pressure changes by +3.27 and −3.00 GPa, which is a bulk modulus of 157 GPa. Each 1% of volume changes a by 0.38%, b by 0.31% and c by 0.32%, and the angles too.", "The moments are too weak for a slope, at 0.048 μB per atom. From the squeezed cell to the stretched one, the integral of the spin density's size is 0.046, 0.048 and 0.051 μB per atom.", "The remaining notes are on the crystal's structure and ground state.", "The magnetic order is undecided, since a rougher run with opposed spins, which are slight within the atomic spheres, ended near or below parallel spins and wasn't followed up. DFT often gives a metal weak moments that the real one lacks, so this one's may not be real.", "The moments vanish in a run with spin–orbit coupling, so the magnetic order that is given may exist only without it."]}, "run_times": {"this_property": ["r²SCAN relaxation in a fixed cell, 9 runs (22 atoms, 300 k-points, spin-polarised): from 3.4 min (3 steps) to 6.8 min (5 steps) on 16 vCPUs (AMD EPYC), summing to 44 min."]}}